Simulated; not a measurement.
{"formula": "Rb(NH3)2Cl", "space_group": "Ibam", "property": "refractive index and optical absorption", "method": {"name": "r²SCAN+rVV10 by independent particles, moved to HSE06's gap, without excitons, local fields, phonons or spin–orbit coupling", "program": "dft", "known_error": "In our tests on 54 crystals with direct gaps over 1.2 eV, it missed the refractive index measured below the gap by 3% on average, while Abbe numbers were about a quarter too high, and absorption near the edge was often only half the measured."}, "notes": ["The onsets rest on HSE06's gap, which is too narrow in such halides, and leave out excitons, which lower a real edge and so take back part of that error. In our tests on five, that gap lay from 1.5 eV under the measured edge of absorption to 0.3 above it.", "The remaining notes are on the crystal's structure and ground state.", "The gap in r²SCAN+rVV10 is typically 20 to 30% too narrow, by our tests."], "values": {"refractive_index_at_long_wavelengths": 1.56, "electronic_permittivity": 2.43, "refractive_index_at_589_nm": 1.57, "refractive_index_at_589_nm_by_polarisation": {"along a": 1.57, "along b": 1.57, "along c": 1.58}, "birefringence_at_long_wavelengths": 0.005, "birefringence_at_589_nm": 0.005, "abbe_number": 58, "onset_of_direct_absorption_at_1_per_μm_eV": 6.64, "onset_above_band_gap_eV": 0.55, "onset_of_direct_absorption_at_10_per_μm_eV": 7.45, "direct_absorption_at_589_nm_per_μm": 0, "efficiency_of_an_ideal_solar_cell_0.5_μm_thick_by_direct_absorption_percent": 0.0}, "structure": {"cell": {"a": 6.947, "b": 7.029, "c": 9.691}, "sites": [["Rb", "4a", 0, 0, 0.25], ["N", "8j", 0.1885, 0.2181, 0], ["H", "8j", 0.1716, 0.6762, 0], ["H", "16k", 0.1708, 0.3066, 0.0824], ["Cl", "4b", 0.5, 0, 0.25]], "relaxed_in": "r²SCAN+rVV10", "starting_structure": "a calculated one from the Alexandria database"}, "ground_state": {"method": "r²SCAN+rVV10", "program": "dft", "energy_above_hull_meV_per_atom": 15, "magnetic_order": "none"}, "notes_on_the_results": {"notes": ["Every transition is moved up by 1.05 eV, which makes the least direct gap 6.31 eV, as in HSE06. The band gap in HSE06 is 6.09 eV, and without phonons nothing is absorbed between the two.", "The transition across r²SCAN+rVV10's least direct gap, at Γ, is forbidden or nearly so: its Kane energy 2|p|²/m is under 0.01 eV. The first transition at that point whose mean Kane energy is 1 eV or more lies 0.30 eV higher.", "Direct absorption that is under 1 per μm, but can still matter in a thick piece, begins at the least direct gap of 6.31 eV.", "Some polarisation reaches 1 per μm at 6.62 eV, and at 7.00 eV all of them do, a spread of 0.38 eV. By axis, it is first reached at 7.00 eV along a, 6.62 eV along b and 6.63 eV along c.", "Up to 13 eV, the mean ε₂, smoothed by 0.1 eV, has peaks of 2.8 at 9.2 eV and 2.7 at 10.5 eV.", "The remaining notes are on the crystal's structure and ground state.", "The crystal's relaxation began in space group C2/c with 20 atoms in the primitive cell, and ended within 0.03 Å of the higher symmetry of space group Ibam.", "The crystal's strongest bonds, judged by their lengths, formed chains before its relaxation, and now form a three-dimensional network."]}, "run_times": {"this_property": ["HSE06 single point with band energies (20 atoms, 3×3×3 k-mesh, bands at 5 k-points): 14 s on 16 vCPUs (Intel Xeon).", "r²SCAN+rVV10 single point with independent-particle optics (20 atoms, 4×4×4 k-mesh, 87 bands, k·p interpolation between the k-points): 76 s on 4 vCPUs (Intel Xeon).", "r²SCAN+rVV10 single point with independent-particle optics (20 atoms, 4×4×4 k-mesh, 1 k-point for the optics, 36 empty bands): 41 s on 4 vCPUs (Intel Xeon).", "Together these used 12 vCPU-minutes."]}}